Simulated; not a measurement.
{"material": "Au(111) on BeO(10−10) (wurtzite structure)", "family": "metal films on oxides and halides", "design": {"metal": "Au(111)", "substrate": "BeO(10-10)"}, "interface": "Au(111) on BeO(10−10) (wurtzite structure)", "metal_structure": "fcc", "model": "A clean film on a clean face, at 0 K. It is strained to a common cell with at least six of its atoms to a layer, and never to a smaller one or a multiple of that, even where the two lattices match, so it usually meets the face at many different sites. The work of adhesion is the work to part them, or twice the metal's surface energy if that is less. The contact angle follows from it by the Young–Dupré equation.", "method": "r²SCAN+rVV10 with PAW at 450 eV, in the DFT code. The learned potential PET-MAD searched for the face's reconstruction and the film's placing, and DFT relaxed the lowest that it found, with the ceramic's lower half held and the film's outer layers rigid. There is no dipole correction. Each material's crystal and surface energy, and an insulator's band edges, were calculated once beforehand, and aren't among this design's timed runs.", "check_against_measurements": {"summary": "The work of adhesion was compared with published wetting, mostly read at second hand (Harding 1970, Ogino 1973, Li 1992, Gladkikh 2015, and others). Nearly all is of liquid drops, whose works were divided by 0.78, the median ratio of the liquids' measured tensions to the calculated surface energies. On 46 pairs, changes were 0.73 J/m² off, against 0.84 for predicting none, but changes of substrate alone were no better than predicting none, and Fe, Co and Ni on silica came out about 1 J/m² too low. So the least change is supported only for a change of metal. A single contact angle, fitted to all pairs, does better, at 0.60. Pairs that reacted in the laboratory were left out, though some are allowed here, such as Ti on MgO. The angle was not scored, and the height and the barrier are unchecked. Three pairs that were found later, on Y₂O₃ and BaTiO₃, were missed by 0.4 to 0.6 J/m², and leave those figures nearly as they are. Only 16 of the listed crystals were compared, so the rest are unchecked, as are films of Sb, Bi and compounds.", "properties": {"work of adhesion": {"bar": "missed, with an error in a change of 0.73 J/m² where at most 0.45 was allowed, and 73% of signs right where 80% were needed", "least_change_taken_as_resolved": "0.8 J/m²"}}, "failed": {"a work of adhesion's change between two substrates": "an error in a change of 0.68 J/m², against a bar of 0.45 and 0.60 for predicting no change"}}, "known_limit": "The work to part is the strained film's, while the metal's surface energy is the unstrained one. The contact angle, the cap on the work of adhesion and any interface energy therefore mix the two, and may be biased where the strain changes the film's area by over 5%, as it does in this cell. The size of that bias wasn't calculated.", "work_of_adhesion_J_per_m2": 0.6, "work_to_part_J_per_m2": 0.6, "work_to_part_before_sides_relax_J_per_m2": 0.65, "work_to_part_by_PET_MAD_J_per_m2": 0.21, "given_back_as_sides_relax_J_per_m2": {"film": 0.0, "ceramic": 0.04}, "contact_angle_degrees": 120, "metal_surface_energy_J_per_m2": 1.22, "ceramic_surface_energy_mean_of_both_faces_J_per_m2": 1.71, "first_layer_above_highest_ceramic_atom_angstrom": 2.69, "first_layer_to_nearest_ceramic_atom": {"Au–Be": {"least_angstrom": 2.95, "mean_angstrom": 3.17, "film_atoms": 12, "film_atoms_near_the_least": 8, "near_means_within_angstrom": 0.35}, "Au–O": {"least_angstrom": 2.66, "mean_angstrom": 3.07, "film_atoms": 12, "film_atoms_near_the_least": 5, "near_means_within_angstrom": 0.35}}, "in_the_top_angstrom_of_a_cell_of_the_bare_face": "2 O and 2 Be", "area_angstrom2": 93.8, "film_principal_strains": [0.0508, 0.0214], "angle_as_laid_between_film_shortest_in_plane_bond_and_face_shortest_repeat_degrees": 14.0, "k_mesh": [3, 3, 1], "electron_barrier_with_HSE06_edges_eV": 5.77, "ceramic_HSE06_gap_on_its_mesh_eV": 9.63, "barrier_range_over_the_middle_atoms_eV": 0.56, "barrier_definition": "The bulk's HSE06 conduction edge, lined up on the electrostatic potential at the slab's middle atoms, less the slab's r²SCAN+rVV10 Fermi level. The range is the span of those atoms' line-ups. That span is between single sites of a thin, relaxed slab, and isn't the mean's error. In 173 test designs the innermost atoms alone moved the mean by at most about 0.25 eV.", "bulk_HSE06_and_r2SCAN_edges_seconds_on_16_CPUs": 11, "structure_relaxed_by_PET_MAD": {"cell_angstrom": [[2.687, 8.725, 0.0], [-10.747, 0.0, 0.0], [0.0, 0.0, 28.416]], "elements": ["Be", "Be", "Be", "Be", "Be", "Be", "Be", "Be", "O", "O", "O", "O", "O", "O", "O", "O", "Be", "Be", "Be", "Be", "Be", "Be", "Be", "Be", "O", "O", "O", "O", "O", "O", "O", "O", "Be", "Be", "Be", "Be", "Be", "Be", "Be", "Be", "O", "O", "O", "O", "O", "O", "O", "O", "Be", "Be", "Be", "Be", "Be", "Be", "Be", "Be", "O", "O", "O", "O", "O", "O", "O", "O", "Be", "Be", "Be", "Be", "Be", "Be", "Be", "Be", "O", "O", "O", "O", "O", "O", "O", "O", "Be", "Be", "Be", "Be", "Be", "Be", "Be", "Be", "O", "O", "O", "O", "O", "O", "O", "O", "Be", "Be", "Be", "Be", "Be", "Be", "Be", "Be", "O", "O", "O", "O", "O", "O", "O", "O", "Be", "Be", "Be", "Be", "Be", "Be", "Be", "Be", "O", "O", "O", "O", "O", "O", "O", "O", "Au", "Au", "Au", "Au", "Au", "Au", "Au", "Au", "Au", "Au", "Au", "Au", "Au", "Au", "Au", "Au", "Au", "Au", "Au", "Au", "Au", "Au", "Au", "Au", "Au", "Au", "Au", "Au", "Au", "Au", "Au", "Au", "Au", "Au", "Au", "Au", "Au", "Au", "Au", "Au", "Au", "Au", "Au", "Au", "Au", "Au", "Au", "Au"], "positions_angstrom": [[-2.687, 7.883, 5.75], [-5.374, 3.52, 5.75], [-0.0, 7.883, 5.75], [-2.687, 3.52, 5.75], [-8.06, 7.883, 5.75], [-0.0, 3.52, 5.75], [-5.374, 7.883, 5.75], [-8.06, 3.52, 5.75], [-5.374, 2.053, 5.5], [-5.374, 6.415, 5.5], [-2.688, 2.053, 5.5], [-2.688, 6.415, 5.5], [-0.001, 2.053, 5.5], [-0.001, 6.415, 5.5], [-8.061, 2.053, 5.5], [-8.061, 6.415, 5.5], [-6.717, 1.495, 6.079], [-6.717, 5.857, 6.079], [-4.031, 1.495, 6.079], [-4.031, 5.857, 6.079], [-1.344, 1.495, 6.079], [-1.344, 5.857, 6.079], [-9.404, 1.495, 6.079], [1.343, 5.857, 6.079], [-6.718, 4.211, 6.15], [-6.718, 8.573, 6.15], [-4.031, 4.211, 6.15], [-4.031, 8.573, 6.15], [-1.344, 4.211, 6.15], [-1.344, 8.573, 6.15], [-9.404, 4.211, 6.15], [1.342, 8.573, 6.15], [-6.717, 0.046, 7.84], [-6.717, 4.408, 7.84], [-4.03, 0.046, 7.84], [-4.03, 4.408, 7.84], [-1.344, 0.046, 7.84], [-1.344, 4.408, 7.84], [-9.404, 0.046, 7.84], [1.343, 4.408, 7.84], [-6.717, 1.653, 7.819], [-6.717, 6.016, 7.819], [-4.03, 1.653, 7.819], [-4.03, 6.016, 7.819], [-1.344, 1.653, 7.819], [-1.344, 6.016, 7.819], [-9.404, 1.653, 7.819], [1.343, 6.016, 7.819], [-5.373, 2.186, 8.544], [-5.373, 6.549, 8.544], [-2.687, 2.186, 8.544], [-2.687, 6.549, 8.544], [-0.0, 2.186, 8.544], [-0.0, 6.549, 8.544], [-8.06, 2.186, 8.544], [-8.06, 6.549, 8.544], [-5.373, 3.834, 8.544], [-5.373, 8.196, 8.544], [-2.687, 3.834, 8.544], [-2.687, 8.196, 8.544], [-0.0, 3.834, 8.544], [-0.0, 8.196, 8.544], [-8.06, 3.834, 8.544], [-8.06, 8.196, 8.544], [-5.374, 0.01, 10.13], [-5.372, 4.372, 10.133], [-2.687, 0.011, 10.128], [-2.687, 4.373, 10.133], [-0.0, 0.01, 10.128], [-0.0, 4.372, 10.132], [-8.06, 0.009, 10.129], [-8.06, 4.371, 10.132], [-5.372, 1.652, 10.143], [-5.372, 6.011, 10.138], [-2.686, 1.653, 10.144], [-2.687, 6.012, 10.139], [-0.0, 1.651, 10.143], [-0.0, 6.012, 10.139], [-8.059, 1.651, 10.142], [-8.059, 6.011, 10.138], [-6.716, 2.227, 10.826], [-6.716, 6.585, 10.82], [-4.029, 2.229, 10.829], [-4.031, 6.587, 10.821], [-1.343, 2.229, 10.828], [-1.344, 6.588, 10.821], [-9.403, 2.227, 10.826], [1.344, 6.587, 10.819], [-6.714, 3.835, 10.859], [-6.716, 8.194, 10.848], [-4.028, 3.838, 10.866], [-4.03, 8.194, 10.852], [-1.344, 3.838, 10.863], [-1.344, 8.196, 10.85], [-9.403, 3.835, 10.856], [1.343, 8.195, 10.845], [-4.032, 8.038, 12.571], [-6.718, 3.674, 12.581], [-1.343, 8.04, 12.566], [-4.027, 3.674, 12.592], [1.345, 8.04, 12.557], [-1.339, 3.677, 12.589], [-6.718, 8.036, 12.561], [-9.402, 3.677, 12.58], [-6.716, 2.037, 12.532], [-6.715, 6.393, 12.525], [-4.028, 2.039, 12.538], [-4.032, 6.392, 12.531], [-1.343, 2.042, 12.538], [-1.345, 6.398, 12.526], [-9.404, 2.039, 12.534], [1.345, 6.399, 12.521], [-5.372, 1.355, 12.95], [-5.377, 5.716, 12.958], [-2.683, 1.354, 12.952], [-2.686, 5.726, 12.954], [0.002, 1.354, 12.952], [0.002, 5.726, 12.943], [-8.06, 1.355, 12.947], [-8.062, 5.719, 12.948], [-5.374, 4.23, 13.197], [-5.378, 8.598, 13.163], [-2.683, 4.242, 13.205], [-2.689, 8.598, 13.165], [0.004, 4.246, 13.18], [0.002, 8.598, 13.157], [-8.06, 4.237, 13.174], [-8.06, 8.597, 13.154], [-4.505, 6.532, 15.982], [-3.559, 9.468, 15.973], [-6.479, 8.742, 15.964], [-9.424, 7.974, 15.971], [-1.602, 7.226, 15.979], [-2.711, 12.36, 15.91], [-5.622, 11.611, 15.957], [-8.528, 10.872, 15.972], [-0.668, 10.176, 15.977], [-7.398, 5.827, 15.977], [-7.612, 13.813, 15.955], [0.213, 13.075, 15.913], [-2.828, 6.032, 18.256], [-1.927, 8.954, 18.27], [-4.832, 8.24, 18.267], [-7.741, 7.518, 18.259], [-10.658, 6.772, 18.257], [-1.039, 11.882, 18.239], [-3.927, 11.16, 18.242], [-6.85, 10.424, 18.263], [-9.77, 9.686, 18.273], [-3.055, 14.041, 18.262], [-5.969, 13.32, 18.263], [-8.887, 12.595, 18.248], [-1.164, 5.568, 20.549], [-0.268, 8.476, 20.549], [-3.179, 7.749, 20.549], [-6.09, 7.022, 20.549], [-9.0, 6.295, 20.549], [0.627, 11.384, 20.549], [-2.283, 10.657, 20.549], [-5.194, 9.93, 20.549], [-8.104, 9.203, 20.549], [-1.388, 13.565, 20.549], [-4.298, 12.838, 20.549], [-7.209, 12.111, 20.549], [-4.448, 6.537, 22.916], [-3.552, 9.445, 22.916], [-6.463, 8.718, 22.916], [-9.373, 7.991, 22.916], [-1.537, 7.264, 22.916], [-2.656, 12.354, 22.916], [-5.567, 11.626, 22.916], [-8.478, 10.899, 22.916], [-0.641, 10.172, 22.916], [-7.358, 5.81, 22.916], [-7.582, 13.808, 22.916], [0.254, 13.081, 22.916]]}, "structure_relaxed_by_DFT": {"cell_angstrom": [[2.687, 8.725, 0.0], [-10.747, 0.0, 0.0], [0.0, 0.0, 28.416]], "elements": ["Be", "Be", "Be", "Be", "Be", "Be", "Be", "Be", "O", "O", "O", "O", "O", "O", "O", "O", "Be", "Be", "Be", "Be", "Be", "Be", "Be", "Be", "O", "O", "O", "O", "O", "O", "O", "O", "Be", "Be", "Be", "Be", "Be", "Be", "Be", "Be", "O", "O", "O", "O", "O", "O", "O", "O", "Be", "Be", "Be", "Be", "Be", "Be", "Be", "Be", "O", "O", "O", "O", "O", "O", "O", "O", "Be", "Be", "Be", "Be", "Be", "Be", "Be", "Be", "O", "O", "O", "O", "O", "O", "O", "O", "Be", "Be", "Be", "Be", "Be", "Be", "Be", "Be", "O", "O", "O", "O", "O", "O", "O", "O", "Be", "Be", "Be", "Be", "Be", "Be", "Be", "Be", "O", "O", "O", "O", "O", "O", "O", "O", "Be", "Be", "Be", "Be", "Be", "Be", "Be", "Be", "O", "O", "O", "O", "O", "O", "O", "O", "Au", "Au", "Au", "Au", "Au", "Au", "Au", "Au", "Au", "Au", "Au", "Au", "Au", "Au", "Au", "Au", "Au", "Au", "Au", "Au", "Au", "Au", "Au", "Au", "Au", "Au", "Au", "Au", "Au", "Au", "Au", "Au", "Au", "Au", "Au", "Au", "Au", "Au", "Au", "Au", "Au", "Au", "Au", "Au", "Au", "Au", "Au", "Au"], "positions_angstrom": [[-2.687, 7.883, 5.75], [-5.374, 3.52, 5.75], [-0.0, 7.883, 5.75], [-2.687, 3.52, 5.75], [-8.06, 7.883, 5.75], [-0.0, 3.52, 5.75], [-5.374, 7.883, 5.75], [-8.06, 3.52, 5.75], [-5.374, 2.053, 5.5], [-5.374, 6.415, 5.5], [-2.688, 2.053, 5.5], [-2.688, 6.415, 5.5], [-0.001, 2.053, 5.5], [-0.001, 6.415, 5.5], [-8.061, 2.053, 5.5], [-8.061, 6.415, 5.5], [-6.717, 1.495, 6.079], [-6.717, 5.857, 6.079], [-4.031, 1.495, 6.079], [-4.031, 5.857, 6.079], [-1.344, 1.495, 6.079], [-1.344, 5.857, 6.079], [-9.404, 1.495, 6.079], [1.343, 5.857, 6.079], [-6.718, 4.211, 6.15], [-6.718, 8.573, 6.15], [-4.031, 4.211, 6.15], [-4.031, 8.573, 6.15], [-1.344, 4.211, 6.15], [-1.344, 8.573, 6.15], [-9.404, 4.211, 6.15], [1.342, 8.573, 6.15], [-6.717, 0.046, 7.84], [-6.717, 4.408, 7.84], [-4.03, 0.046, 7.84], [-4.03, 4.408, 7.84], [-1.344, 0.046, 7.84], [-1.344, 4.408, 7.84], [-9.404, 0.046, 7.84], [1.343, 4.408, 7.84], [-6.717, 1.653, 7.819], [-6.717, 6.016, 7.819], [-4.03, 1.653, 7.819], [-4.03, 6.016, 7.819], [-1.344, 1.653, 7.819], [-1.344, 6.016, 7.819], [-9.404, 1.653, 7.819], [1.343, 6.016, 7.819], [-5.373, 2.186, 8.544], [-5.373, 6.549, 8.544], [-2.687, 2.186, 8.544], [-2.687, 6.549, 8.544], [-0.0, 2.186, 8.544], [-0.0, 6.549, 8.544], [-8.06, 2.186, 8.544], [-8.06, 6.549, 8.544], [-5.373, 3.834, 8.544], [-5.373, 8.196, 8.544], [-2.687, 3.834, 8.544], [-2.687, 8.196, 8.544], [-0.0, 3.834, 8.544], [-0.0, 8.196, 8.544], [-8.06, 3.834, 8.544], [-8.06, 8.196, 8.544], [-5.375, 0.006, 10.139], [-5.372, 4.368, 10.141], [-2.687, 0.007, 10.138], [-2.686, 4.369, 10.141], [0.0, 0.006, 10.138], [-0.0, 4.368, 10.14], [-8.061, 0.005, 10.139], [-8.06, 4.368, 10.14], [-5.373, 1.65, 10.144], [-5.372, 6.01, 10.141], [-2.687, 1.651, 10.144], [-2.688, 6.011, 10.143], [-0.002, 1.65, 10.143], [-0.001, 6.011, 10.141], [-8.061, 1.649, 10.143], [-8.059, 6.01, 10.14], [-6.717, 2.216, 10.84], [-6.716, 6.575, 10.838], [-4.029, 2.216, 10.844], [-4.032, 6.578, 10.838], [-1.343, 2.216, 10.845], [-1.344, 6.58, 10.836], [-9.405, 2.216, 10.842], [1.345, 6.577, 10.836], [-6.714, 3.831, 10.852], [-6.717, 8.188, 10.845], [-4.028, 3.833, 10.86], [-4.032, 8.19, 10.849], [-1.344, 3.832, 10.857], [-1.345, 8.193, 10.845], [-9.404, 3.83, 10.849], [1.343, 8.191, 10.841], [-4.035, 8.05, 12.578], [-6.72, 3.685, 12.576], [-1.343, 8.054, 12.571], [-4.029, 3.684, 12.585], [1.346, 8.052, 12.561], [-1.337, 3.688, 12.584], [-6.72, 8.048, 12.566], [-9.402, 3.689, 12.576], [-6.718, 2.043, 12.532], [-6.714, 6.4, 12.532], [-4.029, 2.045, 12.541], [-4.033, 6.401, 12.538], [-1.344, 2.048, 12.542], [-1.345, 6.407, 12.53], [-9.407, 2.046, 12.534], [1.348, 6.406, 12.526], [-5.375, 1.377, 12.991], [-5.376, 5.74, 13.012], [-2.685, 1.376, 13.006], [-2.686, 5.748, 12.991], [-0.001, 1.379, 13.007], [0.003, 5.749, 12.983], [-8.064, 1.379, 12.989], [-8.06, 5.74, 13.001], [-5.373, 4.24, 13.176], [-5.381, 8.613, 13.152], [-2.683, 4.254, 13.178], [-2.69, 8.611, 13.15], [0.004, 4.259, 13.158], [0.003, 8.608, 13.142], [-8.059, 4.245, 13.155], [-8.061, 8.61, 13.143], [-4.535, 6.51, 15.885], [-3.527, 9.499, 15.875], [-6.462, 8.733, 15.873], [-9.454, 7.967, 15.878], [-1.64, 7.204, 15.889], [-2.744, 12.354, 15.833], [-5.645, 11.578, 15.857], [-8.519, 10.845, 15.873], [-0.649, 10.198, 15.879], [-7.425, 5.853, 15.88], [-7.627, 13.829, 15.86], [0.199, 13.076, 15.833], [-2.846, 6.021, 18.142], [-1.92, 8.946, 18.141], [-4.815, 8.242, 18.137], [-7.738, 7.531, 18.14], [-10.663, 6.77, 18.141], [-1.043, 11.887, 18.125], [-3.937, 11.162, 18.131], [-6.855, 10.414, 18.146], [-9.776, 9.674, 18.151], [-3.079, 14.031, 18.141], [-5.978, 13.307, 18.129], [-8.885, 12.589, 18.12], [-1.155, 5.568, 20.384], [-0.26, 8.476, 20.384], [-3.17, 7.749, 20.384], [-6.081, 7.022, 20.384], [-8.991, 6.295, 20.384], [0.636, 11.384, 20.384], [-2.274, 10.657, 20.384], [-5.185, 9.93, 20.384], [-8.096, 9.203, 20.384], [-1.379, 13.565, 20.384], [-4.29, 12.838, 20.384], [-7.2, 12.111, 20.384], [-4.439, 6.537, 22.751], [-3.543, 9.445, 22.751], [-6.454, 8.718, 22.751], [-9.364, 7.991, 22.751], [-1.528, 7.264, 22.751], [-2.648, 12.354, 22.751], [-5.558, 11.627, 22.751], [-8.469, 10.9, 22.751], [-0.633, 10.172, 22.751], [-7.349, 5.81, 22.751], [-7.573, 13.808, 22.751], [0.263, 13.081, 22.751]]}, "run_times": ["search of a film's placings with PET-MAD (176 atoms): 75 s on 16 vCPUs (AMD EPYC).", "r²SCAN+rVV10 relaxation of a slab, 5 runs (48 to 176 atoms): 59 to 344 s each on 16 vCPUs (AMD EPYC, Intel Xeon).", "r²SCAN+rVV10 levels of a slab (176 atoms): 93 s on 16 vCPUs (AMD EPYC)."]}